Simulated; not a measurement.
{"formula": "KCeS2", "space_group": "R-3m", "property": "relaxed structure and formation energy", "method": {"name": "r²SCAN+rVV10", "program": "dft", "known_error": "On compounds with a large volume per atom in our tests, it missed measured formation enthalpies by 0.06 eV per atom and volumes by 1.7% on average."}, "notes": ["A learned potential took the relaxation's first steps, and DFT finished it. No distortion of lower symmetry was looked for, except any that an order of spins or orbitals brings, so the crystal may be unstable against one.", "The hull is built from a list of measured and predicted phases of these elements, in the same method. Most of those were relaxed by a learned potential and then loosely by DFT, which in a few left the potential's cell as it was.", "The formation energy is relative to bcc K, fcc Ce and orthorhombic S₈.", "Our list of phases has no other structure of this formula, so none was compared.", "r²SCAN leaves the 4f electron of trivalent Ce at the Fermi level, which can make an insulator a metal. A partly filled 4f shell has several states in r²SCAN, and a calculation can end in one that is up to 0.1 eV per atom above the lowest.", "r²SCAN+rVV10 can choose the wrong magnetic order, or give one to a crystal that really has none.", "The moment on Ce is the spin alone, without the orbital moment, which opposes the spin and is usually larger."], "caution": "Some of these results are doubtful; see the notes after them.", "structure": {"cell": {"a": 4.219, "c": 21.747}, "sites": [["K", "3a", 0, 0, 0], ["Ce", "3b", 0, 0, 0.5], ["S", "6c", 0, 0, 0.2368]], "relaxed_in": "r²SCAN+rVV10", "before_relaxation": {"source": "a calculated one from the Materials Project", "space_group": "R-3m", "cell": {"a": 4.236, "c": 21.975}, "sites": [["K", "3a", 0, 0, 0], ["Ce", "3b", 0, 0, 0.5], ["S", "6c", 0, 0, 0.2361]]}}, "values": {"formation_energy_eV_per_atom": -2.144, "energy_above_hull_meV_per_atom": 0, "cohesive_energy_eV_per_atom": 5.0, "band_gap_eV": 0.8, "gap_is_direct": false, "least_direct_gap_eV": 0.82, "density_g_per_cm3": 3.62, "volume_Å3_per_atom": 27.93, "magnetic_order": "ferromagnetic", "kind_of_order_is_decided_in_this_method": false, "net_moment_μB_per_formula_unit": 1.0, "dimensions_of_bonding": 3, "is_polar": false, "nearest_neighbours_Å": {"Ce–S": 2.87, "K–S": 3.22}, "neighbours": {"K": "6 S at 3.22 Å [KS₆ octahedron, angles 82 to 98°]", "Ce": "6 S at 2.87 Å [CeS₆ octahedron, angles 86 to 94°]", "S": "3 Ce at 2.87 Å and 3 K at 3.22 Å"}, "lowest_mixture_of_other_formulas": [{"formula": "K2CeS3", "space_group": "C2/m", "share_of_atoms": 0.5, "formation_energy_eV_per_atom": -1.848, "structure_is_from": "Alexandria"}, {"formula": "KCe2S3", "space_group": "P6_3/mmc", "share_of_atoms": 0.5, "formation_energy_eV_per_atom": -2.187, "structure_is_from": "Alexandria"}], "energy_above_that_mixture_meV_per_atom": -126}, "measured": ["The measured magnetic order is antiferromagnetic, in a stripe pattern within each triangular layer, at 0.072 K, by neutron diffraction, on a powder (Kulbakov et al., arXiv:2107.04402, 2021).", "The measured Néel temperature is 0.38 K, from the specific heat, on a single crystal (Bastien et al., arXiv:2005.06300, 2020).", "The measured direction of the moments is in the basal plane, perpendicular to a nearest-neighbour Ce–Ce bond, possibly canted out of it by about 10°, at 0.072 K, by neutron diffraction, on a powder (Kulbakov et al., arXiv:2107.04402, 2021).", "A real order can be non-collinear, or repeat over a longer distance than any of the few arrangements that are calculated."], "notes_on_the_results": {"notes": ["The lowest orders that were compared lie within 1 meV per magnetic atom of each other, so in this method the crystal would order only below about 10 K, if at all, unless other pairs of spins couple more strongly.", "Through its 6 S, Ce shares edges with 6 Ce. That count leaves out K.", "The relaxed crystal is itself among the listed phases, one from the Materials Project, and the Materials Project or the COD lists a sample in its space group.", "The magnetic order is undecided, since the lowest states are too close to rank with confidence.", "The gap depends on the order: in r²SCAN+rVV10 and on the same k-points, another state, with opposed spins and no net moment, has a gap that is 0.07 eV wider.", "The band gap is indirect, from a point near k = (0.33, 0.33, 0) to the zone-boundary point k = (0, 0.5, 1). Both edges of the gap belong to the majority spin. The least direct gap within one spin lies at the zone-boundary point k = (0, 0.5, 1). Here k is in the reciprocal axes of the conventional cell.", "Beside the open 4f shell of trivalent Ce, the gap in r²SCAN+rVV10 usually opens at the 4f levels, and one of this size was typically a third of HSE06's in our tests."]}, "run_times": {"relaxation_and_ground_state": ["r²SCAN+rVV10 single point, 10 runs: from 8 s (4 atoms, 196 k-points, light settings) to 31 s (8 atoms, 100 k-points, spin-polarised, light settings) on 4 vCPUs (AMD EPYC), summing to 3.5 min.", "r²SCAN+rVV10 single point, 3 runs (spin-polarised): from 14 s (8 atoms, 256 k-points) to 40 s (16 atoms, 128 k-points) on 16 vCPUs (AMD EPYC), summing to 79 s.", "r²SCAN+rVV10 relaxation (4 atoms, 196 k-points, spin-polarised, 5 steps): 57 s on 4 vCPUs (AMD EPYC).", "r²SCAN+rVV10 single point with band energies (4 atoms, 512 k-points, bands at 151 k-points, spin-polarised): 17 s on 16 vCPUs (AMD EPYC).", "r²SCAN+rVV10 single point with band energies (4 atoms, 512 k-points, bands at 29 k-points, spin-polarised): 29 s on 4 vCPUs (AMD EPYC).", "Together these used 45 vCPU-minutes."]}}